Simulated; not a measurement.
{"formula": "CaRhZnGe2", "space_group": "I-4m2", "property": "plasma frequency and Fermi velocity", "method": {"name": "r²SCAN", "program": "The DFT code and BoltzTraP2 26.3.1", "known_error": "In our tests on 28 metals, its plasma frequencies missed the measured ones by 13% in the median and were mostly too high, most of all in the magnets Fe and FeSn, at 1.7 and 2.6 times the measured."}, "notes": ["BoltzTraP2 interpolated the bands from 525 irreducible k-points. The sums over the Fermi surface are at 300 K, without spin–orbit coupling. The plasma frequency is Drude's, unscreened. All electrons are taken to have one mean free path λ, which isn't calculated. Correlations that make electrons heavier are left out."], "structure": {"cell": {"a": 4.123, "c": 10.678}, "sites": [["Ca", "2a", 0, 0, 0], ["Rh", "2c", 0, 0.5, 0.25], ["Zn", "2d", 0, 0.5, 0.75], ["Ge", "4e", 0, 0, 0.3812]], "relaxed_in": "r²SCAN", "starting_structure": "a calculated one from the Alexandria database"}, "values": {"plasma_frequency_eV": 4.59, "rms_fermi_velocity_1e5_m_per_s": 5.35, "resistivity_times_mean_free_path_1e-16_ohm_m2": 13.2, "lowest_plasma_frequency_eV": 4.41, "highest_plasma_frequency_eV": 4.67, "resistivity_times_mean_free_path_along_best_axis_1e-16_ohm_m2": 12.5, "resistivity_times_mean_free_path_along_worst_axis_1e-16_ohm_m2": 14.8}, "ground_state": {"method": "r²SCAN", "program": "dft", "energy_above_hull_meV_per_atom": 71, "magnetic_order": "none"}, "notes_on_the_results": {"notes": ["The plasma frequency is 4.67 eV in the ab plane and 4.41 along c, with a root mean square of 4.59. On their own k-mesh, these sums have 0.51 states per eV and atom at the Fermi level.", "The resistivity times λ is 12.5 × 10⁻¹⁶ Ω m² in the ab plane and 14.8 along c, with a harmonic mean of 13.2."]}, "run_times": {"this_property": ["r²SCAN single point with band energies, 4 runs (5 atoms, 512 k-points): from 15 s (bands at 89 k-points) to 28 s (bands at 320 k-points) on 4 vCPUs (AMD EPYC), summing to 93 s.", "r²SCAN single point with band energies (5 atoms, 512 k-points, bands at 525 k-points): 6 s on 16 vCPUs (AMD EPYC).", "BoltzTraP2, band interpolation and Boltzmann transport, 3 runs (5 atoms, 4 bands): from 7 s (89 irreducible k-points) to 10 s (525 irreducible k-points) on 4 vCPUs (AMD EPYC), summing to 24 s.", "Together these used 9.4 vCPU-minutes."]}}